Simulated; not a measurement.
{"formula": "WOCl3", "space_group": "P4_2/mnm", "property": "dielectric response", "method": {"name": "r²SCAN+U+rVV10 (U = 3 eV on W) finite displacements for the vibrations and the Born charges, by forces and Berry phases, and PBEsol+U (U = 6.2 eV on W) perturbation theory for the electronic permittivity, at 0 K, in its magnetic order", "program": "dft", "known_error": "In our tests on magnetic insulators, nearly all with a U, PBEsol's electronic permittivity on its own structures was typically 17% above the measured one (17 crystals, whose mean errors ran from 5 to 40%), and in CrN, where it stood in as it does here, both permittivities were about 35% above those of one measured film, but no tested crystal was made of layers or chains or had a moment on a 4d or 5d metal."}, "notes": ["The indices and the reflectance, at normal incidence, hold well below the gap and above the vibrations, and the polarisability is by Clausius and Mossotti's relation. A single permittivity is a mean over directions, and the single index and the reflectance follow from the mean electronic permittivity. The principal indices are listed lowest first, and the birefringence is their spread.", "Tensors have x along a and y in the plane of a and b, and a Born tensor is that of the atom at its site's listed position, with a row for each direction of the field. An element's sites are numbered in the structure's order.", "The listed frequencies are harmonic, at Γ and transverse, with each degenerate set given once, and a negative one is imaginary. Stability away from Γ wasn't calculated.", "The values leave out spin–orbit coupling.", "The remaining notes are on the crystal's structure and ground state.", "The magnetic orders were compared without spin–orbit coupling, which is strong on W, and can change which is lowest.", "r²SCAN+U+rVV10 can choose the wrong magnetic order, or give one to a crystal that really has none.", "A U can give moments to a compound with one d electron that really has none, as it does the metal SrVO₃, and VO₂, whose ions really pair."], "caution": "Some of these results are doubtful; see the notes after them.", "values": {"static_permittivity": null, "electronic_permittivity": 4.41, "ionic_permittivity": null, "refractive_index": 2.1, "principal_refractive_indices": [1.981, 1.981, 2.321], "birefringence": 0.34, "reflectance_below_the_gap": 0.126, "electronic_polarisability_Å3_per_formula_unit": 14.1, "static_permittivity_tensor": null, "electronic_permittivity_tensor": [[3.92, 0, 0], [0, 3.92, 0], [0, 0, 5.39]], "born_charges_e": [{"site": "W", "mean": 6.38, "tensor": [[4.07, 0.67, 0], [0.67, 4.07, 0], [0, 0, 11.0]]}, {"site": "O", "mean": -3.61, "tensor": [[-0.79, 0.17, 0], [0.17, -0.79, 0], [0, 0, -9.24]]}, {"site": "Cl1", "mean": -1.05, "tensor": [[-1.26, -0.45, 0], [-0.45, -1.26, 0], [0, 0, -0.63]]}, {"site": "Cl2", "mean": -0.86, "tensor": [[-0.27, -0.13, 0], [0.02, -1.74, 0], [0, 0, -0.57]]}], "infrared_active_frequencies_cm-1": [-77, 40, 101, 145, 147, 259, 274, 317, 332, 382, 387, 470], "permittivity_that_each_adds": null, "other_optical_frequencies_cm-1": [-67, -53, 28, 42, 56, 82, 86, 99, 107, 109, 111, 118, 119, 142, 147, 151, 152, 201, 205, 280, 283, 318, 321, 346, 348, 368, 390, 394, 397, 466, 470], "highest_polar_longitudinal_frequency_cm-1": 828}, "structure": {"cell": {"a": 10.888, "c": 3.736}, "sites": [["W", "4f", 0.1213, 0.1213, 0], ["O", "4g", 0.391, 0.609, 0], ["Cl", "4g", 0.1086, 0.8914, 0], ["Cl", "8i", 0.1122, 0.3306, 0]], "relaxed_in": "r²SCAN+U+rVV10 (U = 3 eV on W)", "starting_structure": "a calculated one from the Materials Project"}, "ground_state": {"method": "r²SCAN+U+rVV10", "program": "dft", "energy_above_hull_meV_per_atom": 0, "magnetic_order": "antiferromagnetic", "kind_of_order_is_decided_in_this_method": false}, "notes_on_the_results": {"notes": ["Perturbation theory here doesn't take r²SCAN with spin, so the electronic permittivity is PBEsol+U's, on the same structure. HSE06 gave no electronic permittivity. The electrons did not reach self-consistency. So PBEsol stood in for HSE06, with a U of 6.2 eV on W. In our tests PBEsol+U's value was 8 to 34% above HSE06's in seven magnets, and 81% in one with a narrow gap, so it doesn't compare well with another crystal's in HSE06.", "The static permittivity is too unsure to count as a result. A vibration at Γ is imaginary, at 77i cm⁻¹, so in r²SCAN+U+rVV10 the crystal would distort, unless zero-point motion or heat holds it. The ions' response holds only at a minimum. Moving the atoms along the vibration at 77i cm⁻¹ would lower the space group to P4_2nm. From the electrons and the real vibrations alone, the static permittivity would be 5.35 in the plane of a and b and 15.5 along c, with a mean of 8.75. That leaves out a polar vibration that came out imaginary or at zero, so a real crystal's value may be far higher for a field along that vibration's dipole.", "The lowest optical vibration's kinetic energy is 57% Cl and 40% W, and the highest one's 91% O.", "By site, the lowest vibration's kinetic energy is 40% W, 36% Cl2 and 21% Cl1.", "With so narrow a gap the electronic permittivity can be far off.", "The structure's symmetry forbids piezoelectricity.", "For comparison, the crystal was relaxed again and calculated wholly in PBEsol, with a U of 6.2 eV on W, without dispersion forces. Its volume there is 11.8% larger. Its gap on the k-mesh is then 1.31 eV. That gives a mean electronic permittivity of 3.89 and no firm static one, with the lowest vibration at 13i cm⁻¹. That relaxation, and any run in PBEsol with phonons or Berry phases, count in this record's times, but not in its values.", "The remaining notes are on the crystal's structure and ground state.", "The magnetic order is undecided, since the lowest states are too close to rank with confidence.", "The gap depends on the order: in r²SCAN+U+rVV10 and on the same k-points, another state, with a net moment of 1.0 μB per formula unit, has a gap that is 0.38 eV narrower.", "A U works against bonds between atoms of Mo or W, and favours moments in their place. In this crystal, atoms of Mo or W have moments, and their polyhedra share edges or faces. Not all such neighbours really bond. But if these do, their moments, their couplings and the gap may be false, and a form with shorter bonds may be more stable. An oxide may also seem much more stable than it is: of 36 with such moments, the U lowered the energy above the hull in 28, and by over 100 meV per atom in 11.", "The gap in r²SCAN+U+rVV10 may be too narrow, but a U on Mo or W can also open a gap in a crystal that is really a metal."]}, "run_times": {"this_property": ["r²SCAN+U+rVV10 finite-difference Γ-point phonons with their ground state (20 atoms, 81 k-points, spin-polarised): 6.8 min on 16 vCPUs (AMD EPYC).", "r²SCAN+U+rVV10 single point with Berry-phase polarisation, 14 runs (20 atoms, 160 k-points, spin-polarised): 20 to 52 s each on 16 vCPUs (AMD EPYC), summing to 8.3 min.", "HSE06 single point, with its SCF unconverged, 2 runs (20 atoms, 16 k-points, spin-polarised): 66 s to 2.6 min each on 16 vCPUs (AMD EPYC).", "PBEsol+U single point, 7 runs (20 atoms, spin-polarised): from 9 s (12 k-points, light settings) to 38 s (80 k-points) on 4 vCPUs (Intel Xeon), summing to 2.0 min.", "PBEsol+U search for the lowest filling of the orbitals, 3 runs (20 atoms, 6 k-points, spin-polarised, light settings): 11 to 72 s each on 4 vCPUs (Intel Xeon), summing to 97 s.", "PBEsol+U single point with band energies, 4 runs (20 atoms, 80 k-points, spin-polarised): from 10 s (bands at 35 k-points) to 31 s (bands at 48 k-points) on 16 vCPUs (AMD EPYC), summing to 79 s.", "PBEsol+U DFPT permittivity and Born charges with their ground state (20 atoms, 81 k-points, further k-points of its own for the field's response, spin-polarised): 91 s on 16 vCPUs (AMD EPYC).", "PBEsol+U relaxation, 2 runs (20 atoms, spin-polarised): 13 s (80 k-points, 2 steps) and 21 s (24 k-points, 8 steps) on 16 vCPUs (AMD EPYC).", "PBEsol+U DFPT Γ-point phonons, permittivity and Born charges with their ground state (20 atoms, 81 k-points, further k-points of its own for the field's response, spin-polarised): 3.6 min on 16 vCPUs (AMD EPYC).", "Together these used 7.1 vCPU-hours."]}}